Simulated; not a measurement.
{"formula": "LaAgP4O12", "space_group": "P2_1/c", "property": "elastic stiffness", "method": {"name": "r²SCAN, from the stresses under strains of about 1% with the atoms relaxed, at 0 K", "program": "dft", "known_error": "In our tests of r²SCAN on semiconductors and insulators without moments, the bulk modulus was typically 6% from the measured one (167 crystals), and the shear modulus 4%, mostly too high (57)."}, "notes": ["The constants are the independent ones, in Voigt's notation, with x along a and y in the plane of a and b.", "The first three moduli are a polycrystal's, as Hill's means of Reuss's and Voigt's bounds, and they give the sound speeds and the Debye temperature. The hydrostatic bulk modulus is a single crystal's, in the limit of zero pressure. The minimum conductivity is Cahill's estimate of what vibrations alone would carry in the same solid fully disordered, at high temperature, and isn't the crystal's.", "An elastically stable crystal can still have unstable vibrations.", "The remaining notes are on the crystal's structure and ground state.", "r²SCAN puts Cu's and Ag's filled d levels too high, so such a compound's gap is typically 0.8 to 1.5 eV too narrow, and can close."], "structure": {"cell": {"a": 7.307, "b": 13.232, "c": 12.416, "beta": 125.55}, "sites": [["Ag", "4e", 0.0675, 0.2241, 0.068], ["La", "4e", 0.4619, 0.2155, 0.9758], ["P", "4e", 0.0074, 0.5977, 0.2554], ["P", "4e", 0.119, 0.6139, 0.7367], ["P", "4e", 0.338, 0.6273, 0.1937], ["P", "4e", 0.4278, 0.0875, 0.696], ["O", "4e", 0.0808, 0.5146, 0.7931], ["O", "4e", 0.0869, 0.1411, 0.8962], ["O", "4e", 0.0964, 0.6202, 0.1671], ["O", "4e", 0.1919, 0.6017, 0.4], ["O", "4e", 0.1934, 0.1639, 0.2937], ["O", "4e", 0.2133, 0.6906, 0.8438], ["O", "4e", 0.3037, 0.579, 0.714], ["O", "4e", 0.3183, 0.7102, 0.1058], ["O", "4e", 0.3454, 0.1582, 0.5828], ["O", "4e", 0.3521, 0.5235, 0.1329], ["O", "4e", 0.3592, 0.1063, 0.7861], ["O", "4e", 0.4811, 0.1324, 0.1618]], "relaxed_in": "r²SCAN", "starting_structure": "a measured one from the Crystallography Open Database"}, "values": {"bulk_modulus_GPa": 49.8, "shear_modulus_GPa": 29.3, "young_modulus_GPa": 73.5, "poisson_ratio": 0.25, "elastically_stable": true, "elastic_constants_GPa": {"C11": 111, "C12": 32.6, "C13": 36.7, "C22": 88.9, "C23": 17.3, "C33": 85.7, "C44": 20.4, "C55": 27.8, "C66": 35.9, "C15": 3.2, "C25": 1.4, "C35": 2.7, "C46": -1.5}, "density_g_per_cm3": 3.83, "hydrostatic_bulk_modulus_GPa": 48.7, "bulk_modulus_bounds_GPa": [48.7, 50.9], "shear_modulus_bounds_GPa": [28.5, 30.1], "universal_anisotropy_index": 0.32, "bulk_over_shear_modulus": 1.7, "young_moduli_along_x_y_z_GPa": [87.4, 78.7, 72.9], "linear_compressibilities_along_x_y_z_per_TPa": [3.88, 8.22, 8.4], "longitudinal_sound_speed_km_per_s": 4.82, "transverse_sound_speed_km_per_s": 2.77, "mean_sound_speed_km_per_s": 3.07, "debye_temperature_K": 384, "minimum_lattice_thermal_conductivity_W_per_m_K": 1.0}, "ground_state": {"method": "r²SCAN", "program": "dft", "energy_above_hull_meV_per_atom": 0, "magnetic_order": "none"}, "run_times": {"this_property": ["r²SCAN relaxation in a fixed cell for the elastic constants, 9 runs (72 atoms, 24 k-points): from 59 s (4 steps) to 3.2 min (8 steps) on 16 vCPUs, summing to 16 min."]}}